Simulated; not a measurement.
{"material": "amorphous Dy₀.₉Al₀.₁O₁.₅ on GaN", "family": "amorphous insulators on GaN and silicon carbide", "design": {"channel": "GaN", "host": "Dy", "guest": "Al", "share": 0.1, "nitrogen": 0}, "what": "band alignment of amorphous Dy₀.₉Al₀.₁O₁.₅ on GaN(0001)", "method": "The line-up is the mean of 10 stacks in r²SCAN, and the insulator's edges are the median of 6 vibrating cells in dielectric-dependent PBE0. All were quenched with the learned potential PET-MAD. The channel's edges are HSE06's, with spin–orbit coupling. The code is our DFT code, but for the channel's lattice and spin–orbit shift and the permittivity, which are VASP's. The interfaces are abrupt, with no interlayer. A stack has a gap if r²SCAN gives it over 0.3 eV at its one k-point. The others are averaged in, and the barriers are unsound if they are the majority. The optical permittivity is from r²SCAN in VASP.", "check_against_measurements": {"summary": "Barriers for holes were compared with 18 photoemission values from three groups, mostly of simple oxides on GaN. A change of insulator within one group's values was 0.63 eV off, against 1.03 eV for predicting no change, but among the metal oxides alone it was hardly better than predicting no change. Barriers for electrons failed the same check (1.6 eV off, no better than no change), and oxynitrides, the interface's own dipole and the other properties are unchecked.", "properties": {"barrier for holes": {"bar": "missed, with an error in a change of 0.63 eV, where 0.5 was allowed and predicting no change gives 1.03", "least_change_taken_as_resolved": "0.65 eV"}}, "failed": {"barrier for electrons": "an error in a change of 1.63 eV, against a bar of 0.50 and 1.60 for predicting no change"}}, "known_limit": "Against 12 measured cases on GaN and SiC, ten of this method's conduction edges were within about 0.8 eV, as often high as low. MgO's was about 3 eV too low, and that of an oxide of Al and Ti 1.5 eV too high. So a change in the barrier for electrons between insulators was no better than predicting none. Where our DFT code holds a lanthanide's 4f shell in the core, it uses pslibrary's PAW files with an added f projector. That projector was set by agreement with VASP, so a repeat in VASP isn't wholly independent.", "caveats": ["The learned potential treated Dy as Y. DFT has Dy with its 4f shell in the core, so the edges leave out any 4f levels.", "By our own rule, a cell is partly crystallised if its cations' strongest Bragg peak is over half a perfect crystal's. Glassy ones have 0.15 to 0.4 of it, and some lie between.", "The hybrid's gaps of these glasses can miss those of real films by about 2 eV either way. Silica's is 9.9 eV against a measured 8.9 (Afanas'ev and Stesmans, 2000), and MgO's barriers on GaN are 2.3 eV for holes and 0.1 for electrons, against a measured 1.2 and 2.8 (Supardan and colleagues, 2019)."], "percent_of_stacks_with_a_gap": 100.0, "channel_gap_ev": 3.154, "values": {"electron_barrier_ev": 1.341, "hole_barrier_ev": 1.1, "insulator_gap_ev": 5.595, "density_g_cm3": 7.736, "optical_permittivity": 3.691}, "standard_errors_of_sampling": {"electron_barrier_ev": 0.137, "hole_barrier_ev": 0.145, "insulator_gap_ev": 0.081, "density_g_cm3": 0.079, "optical_permittivity": 0.03}, "partly_crystallised_but_counted_with_the_rest": {"stacks": "0 of 10", "cells_of_the_glass": "0 of 6"}, "definitions": "The barrier for holes is the channel's valence edge less the insulator's, and that for electrons is the insulator's conduction edge less the channel's. By our own rule, the glass's valence edge passes over one filled level for every 20 anions, which in oxides usually puts it 0.2 to 0.7 eV under the highest, and with nitrogen can put it further. Its conduction edge passes over up to as many empty levels that are spread over fewer than ten atoms.", "run_times": ["r²SCAN and HSE06 on the channel's crystal in our DFT code (4 atoms): 11 s on 16 vCPUs (Intel Xeon).", "melt, quench and vibrations of the glass with PET-MAD, 6 runs (100 atoms): 1,409 to 1,731 s each on 4 vCPUs (AMD EPYC).", "r²SCAN relaxation of the glass in our DFT code, 6 runs (100 atoms): 188 to 590 s each on 16 vCPUs (Intel Xeon).", "levels of the glass in our DFT code, once with HSE06 and twice with dielectric-dependent PBE0, 6 runs (100 atoms): 332 to 655 s each on 16 vCPUs (Intel Xeon).", "melt and quench of the insulator on the channel with PET-MAD, 10 runs (282 atoms): 509 to 1,681 s each on 16 vCPUs (AMD EPYC, Intel Xeon).", "r²SCAN relaxation of the stack in our DFT code, 10 runs (372 atoms): 455 to 1,634 s each on 16 vCPUs (Intel Xeon)."]}